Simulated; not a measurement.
{"formula": "P", "space_group": "Cmce", "property": "point defect", "of": {"defect": "interstitial Li"}, "method": {"name": "HSE06 supercell at one k-point, with the atoms relaxed from where r²SCAN+rVV10 left them after a search in PBEsol, and corrected for its size, with r²SCAN+rVV10's changes of energy in a larger supercell of 96 atoms", "program": "VASP 6.6.1, with our DFT code for the band gap and the permittivities, our DFT code for the step to the valence-band top and the gap's change on relaxing, and pydefect 0.10.1 for the correction", "known_error": "This sort of defect wasn't checked systematically, but donors' levels deeper than 0.1 eV were 0.3 eV from measured ones on average, and anion vacancies' 0.5 eV; those tests had no larger supercell, no relaxation in the hybrid and no host whose gap r²SCAN closes. Any check of this hybrid's levels against measurement, here or in the notes, used r²SCAN's step from the supercell's highest filled level to the valence-band top. None was repeated with the hybrid's own step, which is used here. That step is calculated in our DFT code, and is taken to be the same in VASP."}, "notes": ["Charges from +1 to −1 were calculated, in a supercell of 48 atoms whose images lie 9.9 Å apart. There, at one mean-value k-point, away from Γ, VASP relaxed eleven defect structures with PBEsol, and then, with r²SCAN+rVV10, the best at each charge that the defect held. A relaxation stops, often at its first step in the second functional, once it is predicted to gain under 4 meV more in the first or 8 meV in the second, and that gain is counted. One that runs out of steps may have up to 50 meV left. The size correction (after Kumagai and Oba) uses a static permittivity of 7.0 to 13.4 by axis, from our DFT code's perturbation theory with r²SCAN. That functional gives this crystal next to no gap, so the permittivity is a rough one, from a coarse k-mesh that avoids the points of high symmetry, and with the response to a field in HSE06.", "A shallow level's depth isn't the hybrid's own, since the model takes its mass and permittivity from the study in r²SCAN."], "caution": "Some of these results are doubtful; see the notes after them.", "structure": {"cell": {"a": 3.302, "b": 10.695, "c": 4.467}, "sites": [["P", "8f", 0, 0.0991, 0.0851]], "relaxed_in": "r²SCAN+rVV10", "starting_structure": "a measured one from the Crystallography Open Database"}, "values": {"host_band_gap_eV": 0.53, "stable_charges": [1, 0], "transition_levels": [{"charges": "+1/0", "above_valence_band_eV": 0.51, "below_conduction_band_eV": 0.02, "kind": "shallow donor"}]}, "ground_state": {"method": "r²SCAN+rVV10", "program": "our DFT code", "energy_above_hull_meV_per_atom": 0, "magnetic_order": "none"}, "notes_on_the_results": {"notes": ["VASP then relaxed the perfect cell and three of the defect's structures in HSE06, on the same lattice but without dispersion forces. The perfect cell's atoms moved by up to 0.01 Å, which gained 0.04 eV, and the defect's structures were given the same moves beforehand. The valence-band top is the perfect cell's highest level, moved by HSE06's own step from its k-point to the true top. The gap of 0.53 eV is HSE06's by our DFT code on r²SCAN's structure, plus the 0.13 eV by which relaxing widened it in the crystal's own cell. The step from the perfect cell's highest filled level to the valence-band top is 0.75 eV, by two HSE06 runs in our DFT code: the relaxed perfect supercell at its one k-point, and the crystal's own cell on a k-mesh, with its atoms given that part of the supercell's moves which keeps the crystal's symmetry. Having only one k-point shifts that level, usually downwards through the exact exchange, and counting the step from it cancels that error.", "With r²SCAN+rVV10, VASP also relaxed the states that are stable or nearly so in a larger supercell, of 96 atoms whose images lie 13.3 Å apart, and corrected them likewise. That changed their energies by −0.02 eV at +1. HSE06 wasn't run in that cell, and its energies at those charges are given the same changes.", "As the Fermi level rises through the gap, the defect's charge goes from +1 to 0. (+1/0) is shallow: no deeper state of its electron was found, and a hydrogen-like model with a calculated band mass of 0.15 free-electron masses binds it by roughly 0.02 eV. No negative state was found to be stable in the gap (though the crossing (+1/−1) lies only 0.40 eV inside the conduction band).", "Counting from the valence-band top, the study from r²SCAN+rVV10's energies, in HSE06's gap of 0.40 eV on r²SCAN's structure, has (+1/0) shallow, about 0.02 eV from the conduction-band bottom by a hydrogen-like model.", "At a charge of +1, it has 4 P at 2.34 to 2.49 Å.", "In HSE06 some of the charge is in a band at a charge of 0, so that state is left out.", "The defect's own relaxation in HSE06 gained 0.01 eV at +1 and 0.05 eV at −1.", "These further numbers aren't settled. A state at a charge of 0 isn't counted, since some of the charge is in a band. If it is counted, then by HSE06's own states, at +1, 0 and −1, (+1/0) lies 0.28 eV inside the conduction band. The energy of so spread an electron depends on the cell. At its one k-point, the perfect crystal's lowest empty level lies 0.66 eV above the conduction-band bottom, and the electron gains up to 0.14 eV by exchange with itself.", "With so narrow a gap in r²SCAN the bands are far from parabolic, so the band mass is rough, and so is a shallow level's depth. Only the nearest neighbours are listed, so longer bonds may be left out.", "The remaining notes are on the crystal's structure and ground state.", "The ground state's bands, in r²SCAN+rVV10, touch or overlap only slightly, and that functional can close a real gap."]}, "run_times": {"this_property": ["Our DFT code, r²SCAN single point, 2 runs (4 atoms): 2 s (144 k-points) and 6 s (2,646 k-points) on 4 vCPUs (AMD EPYC).", "Our DFT code, r²SCAN single point with band energies, 3 runs (4 atoms): from 3 s (576 k-points, bands at 4 k-points) to 6 s (576 k-points, bands at 429 k-points) on 4 vCPUs (AMD EPYC), summing to 12 s.", "Our DFT code, r²SCAN single point with band energies (4 atoms, 576 k-points, bands at 1,475 k-points): 5 s on 16 vCPUs (AMD EPYC).", "Our DFT code, HSE06 single point with band energies, 2 runs (4 atoms, 300 k-points): 18 s (bands at 2 k-points) and 21 s (bands at 4 k-points) on 16 vCPUs (AMD EPYC).", "Our DFT code, r²SCAN DFPT permittivity and Born charges with their ground state, stopped by an error (4 atoms, 135 k-points): 3 s on 16 vCPUs (AMD EPYC).", "Our DFT code, HSE06 DFPT permittivity and Born charges with their ground state (4 atoms, 135 k-points): 2.9 min on 16 vCPUs (AMD EPYC).", "Our DFT code, r²SCAN DFPT Γ-point phonons with their ground state (4 atoms, 135 k-points): 45 s on 4 vCPUs (AMD EPYC).", "pydefect, finite-size charge corrections, 13 runs: 2 to 3 s each on 4 vCPUs (AMD EPYC), summing to 31 s.", "Our DFT code, HSE06 single point of the perfect supercell for the step to the valence-band top (48 atoms, 1 k-point): 4 s on 16 vCPUs (Intel Xeon).", "Our DFT code, HSE06 single point with band edges, on the relaxed atoms, for the step to the valence-band top (4 atoms, 240 k-points): 5 s on 16 vCPUs (Intel Xeon).", "Our DFT code, HSE06 single point with band edges for the step to the valence-band top (4 atoms, 240 k-points): 45 s on 16 vCPUs (Intel Xeon).", "Its runs, timed or not, include those on the perfect crystal, and the semilocal search for the defect's structures."]}}